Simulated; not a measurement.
{"formula": "ScFeRh2Sb2", "space_group": "Pmn2_1", "property": "electric field gradients and quadrupole couplings", "method": {"name": "r²SCAN", "program": "dft", "known_error": "In our tests on 74 crystals, none a known magnet or with a U, 83 quadrupole couplings lay typically 10% from the measured ones, but small ones can be far off, and in four salts with nearly degenerate d orbitals Fe's Mössbauer splittings were mostly 1.6 to 3 times too large."}, "notes": ["The gradients are for atoms at rest. Vzz is the tensor's principal value of largest size. A coupling is the size of eQVzz/h, for the isotope's tabulated quadrupole moment Q (Stone, IAEA, INDC(NDS)-0833, 2021). A site's number counts its element's sites in the structure's order.", "Spin–orbit coupling is left out, which can move the gradients at and beside Sb. In our tests it moved some heavy elements' by next to nothing, and Bi's in Bi₂Se₃ by over half.", "The gradients are those of the magnetic state, whose order, uneven filling of the orbitals or slight distortion can give a site a gradient or an asymmetry that the structure's symmetry forbids. Where it makes a site's atoms differ, the largest is given. An NQR line leaves out the hyperfine field of that order, which would split it.", "The remaining notes are on the crystal's structure and ground state.", "r²SCAN puts the magnetic metals Cr, Fe and Co too low in energy beside many of their compounds, so one that has been made can seem unstable, most of all where that element is among its competing phases.", "r²SCAN can give a metal moments that are too large, or that the real one lacks, and can choose the wrong order."], "caution": "Some of these results are doubtful; see the notes after them.", "values": {"sites": {"Sc": {"Vzz_1e21_V_per_m2": 0.9, "asymmetry": 0.07, "isotope": "45Sc", "quadrupole_coupling_size_MHz": 4.81, "highest_NQR_line_MHz": 1.03}, "Fe": {"Vzz_1e21_V_per_m2": -0.95, "asymmetry": 0.16}, "Rh1": {"Vzz_1e21_V_per_m2": 1.61, "asymmetry": 0.78}, "Rh2": {"Vzz_1e21_V_per_m2": 6.63, "asymmetry": 0.14}, "Sb1": {"Vzz_1e21_V_per_m2": 5.92, "asymmetry": 0.25, "Vzz_axis": "along b", "isotope": "121Sb", "quadrupole_coupling_size_MHz": 77.7, "highest_NQR_line_MHz": 23.0}, "Sb2": {"Vzz_1e21_V_per_m2": 5.0, "asymmetry": 0.82, "Vzz_axis": "at 25° to its shortest bond (to Rh)", "isotope": "121Sb", "quadrupole_coupling_size_MHz": 65.7, "highest_NQR_line_MHz": 17.9}}}, "structure": {"cell": {"a": 4.394, "b": 8.581, "c": 6.176}, "sites": [["Sc", "2a", 0, 0.1244, 0], ["Fe", "2a", 0, 0.621, 0.0096], ["Rh", "2a", 0, 0.387, 0.2695], ["Rh", "2a", 0, 0.8598, 0.2467], ["Sb", "2a", 0, 0.1263, 0.4985], ["Sb", "2a", 0, 0.6262, 0.5295]], "relaxed_in": "r²SCAN", "starting_structure": "a calculated one from the Open Quantum Materials Database"}, "ground_state": {"method": "r²SCAN", "program": "dft", "energy_above_hull_meV_per_atom": 48, "magnetic_order": "ferromagnetic"}, "notes_on_the_results": {"notes": ["By Löwdin's projections, Sb1's p orbital along the axis of Vzz holds 1.20 electrons, and the two across it 1.26 each on average; Sb2's p orbital along the axis of Vzz holds 1.20 electrons, and the two across it 1.23 each on average. These counts move charge from anions to cations, so they compare only between sites with like neighbours, and to about 0.03 electron. In our tests an imbalance of under 0.2 electron followed the gradient poorly.", "At Sc, Fe, Rh1 and Rh2, a coarser mesh of k-points may change the gradient by up to a quarter, or by 0.04 × 10²¹ V/m² where it is small.", "Where the asymmetry is near 1, Vzz's sign and axis say little."]}, "run_times": {"this_property": ["r²SCAN single point with electric field gradients, 2 runs (12 atoms, spin-polarised): 2.0 min (360 k-points) and 3.4 min (864 k-points) on 16 vCPUs (Intel Xeon).", "r²SCAN single point (12 atoms, 384 k-points, spin-polarised): 1.9 min on 16 vCPUs (Intel Xeon).", "Together these used 2.0 vCPU-hours."]}}